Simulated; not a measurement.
{"formula": "Si", "crystal": "Si", "space_group": "Fd-3m", "property": "how much a point defect lowers the lattice thermal conductivity", "of": {"defect": "F on Si's site", "site": "8a (0.125, 0.125, 0.125)", "charge": 1, "unpaired_electrons": 0, "guest's_distance_from_that_site_in_r²SCAN_Å": 0.91, "masses_amu": {"F": 19.0, "Si": 28.1}, "1e20_per_cm3_as_percent_of_the_atoms": 0.2}, "series": ["Defects on Si's site in Si, at a charge of +1, as scatterers of heat", "F on Si's site in Si, at each charge, as a scatterer of heat", "F on Si's site in different crystals, at a charge of +1, as a scatterer of heat"], "method": {"programs": "VASP 6.6.1 for the forces, phono3py 4.13 for three-phonon scattering and the Boltzmann equation, FourPhonon 1.3 for four-phonon scattering, and our own scripts for the sum over the three lowest branches, isotope scattering (by Tamura's formula), relaxations, force constants and T-matrix", "steps": ["The defect's spin and starting structure were taken from a separate search of ours in VASP, among several structures. By that search's energies in r²SCAN, set against HSE06's band edges, this is its stable charge for Fermi levels from 0 to 0.48 eV above the valence-band top, in a gap of 1.14 eV.", "It was relaxed in r²SCAN in supercells of 64 and 216 sites, and from r²SCAN's structure in HSE06 and in PBEsol in 64, each at that method's own lattice constants, in a uniform background charge. Since one k-point can distort a defect in the small supercell, r²SCAN relaxed it there with 4 symmetric ones, and the force that one alone then leaves was taken out of the other two methods' relaxations. Its distances and stretching constants are given for the large supercell in r²SCAN, and for the small one in the other two.", "In each of those, force constants were calculated for the guest and its first neighbours, and for any far-moved or spin-bearing atoms and their neighbours, by moves of ±0.02 Å, with symmetry used for equivalent atoms. In r²SCAN's small supercell that was done for the nearest 17 atoms, out to about the second neighbours, and every method takes the outer ones' part from there. HSE06 and PBEsol take the change from the small supercell to the large one from r²SCAN. Further out, to about 11 Å, the change in the force constants comes from the defect's strain and the pure crystal's third-order constants.", "Each phonon's rate of scattering is the T-matrix's, which holds to all orders for one defect in an endless crystal (after Mingo and others, 2010). It's averaged over the defect's orientations, multiplied by the concentration, and added to the phonon's other rates. A rate that is given for a frequency is a weighted mean over the phonons within about 12% of it, each scaled to it as the fourth power (or within about 20% and as the square, for the pure crystal's). So near a sharp resonance it can be far from the rate at that very frequency. Mass and bonds interfere, so their separate parts don't add up to the whole. A resonance here is a frequency at which one scattering channel's phase shift rises through an odd multiple of π/2, where that channel scatters as strongly as it can. It may be sharp or very broad, and is counted only if the shift goes on by at least 0.1π before it falls back. The shifts are found with the crystal's spectrum smoothed over about 0.2% of its highest frequency, so a resonance that needs a sharper feature of that spectrum, such as a flat band's edge, isn't counted. In 200 tests on coarser grids of frequencies and wavevectors, 96% gave the same result within 3%. In the others the lowest resonance moved by up to 60%, or was found on only one grid.", "The pure crystal was relaxed in each method, at 0 K and with no thermal expansion. HSE06's was relaxed in r²SCAN with the hybrid's change in the forces and stress added, as found in a supercell of 64 atoms.", "Its harmonic force constants come from moving each atom by ±0.02 Å, in r²SCAN in a supercell of 216 atoms. HSE06's and PBEsol's are those, plus the method's own difference from r²SCAN in 64 atoms. Each supercell has one k-point, away from Γ, and a cutoff of 420 eV.", "Its third- and fourth-order constants were fitted to the forces in small, randomly shaken supercells, in r²SCAN and in PBEsol. HSE06 has no fit of its own. It takes r²SCAN's, with the third order multiplied by 1.02, the ratio of the two methods' cubic forces in one shaken supercell.", "The conductivity is the lattice's alone, with three-phonon, four-phonon and natural isotope scattering, and is a mean over directions unless one is named. Relaxation times were summed over a mesh of 29,791 wavevectors, except in the three lowest branches, which our own script summed over 6,000 distinct ones that crowd towards Γ. There the three- and four-phonon rates are interpolated, with the three-phonon ones near Γ calculated on meshes two and four times as fine. For longer waves than were calculated, both are taken to fall as the square of the frequency. What the full solution of the Boltzmann equation adds to the relaxation times' result was taken from a mesh of 9,261 wavevectors, and the tunnelling between branches was added."], "known_error": "This method missed our pass mark against measurements at 300 K. For 11 impurities that give few free carriers, r²SCAN's added thermal resistivity is typically off by a factor of 1.6, either way, where the mark was 1.5. The worst three are off by 2.5 to 3, and the conductivity itself typically by 22%. Of 21 pairs of their samples that differ clearly, 15 are in the right order. A twelfth impurity gave no result. It's much worse for dopants that give free carriers. For five in Si, 3C-SiC and GaN, the measured added resistivity is typically four times r²SCAN's, and can be far more, probably because the carriers' own scattering is left out. So these values aren't those of a crystal with that many free carriers. The change in the force constants is cut off beyond the nearest atoms, in every method alike. Against r²SCAN's own forces for a frozen sound wave, on ten dopants, that put the bonds' part of the scattering off by about 10% in the middle of the acoustic band, and by a typical factor of 1.5 (2.7 at worst) at the lowest frequencies tested, either way. Against published calculations of 12 defects, r²SCAN's added resistivity is within 40% for nine. For three shallow dopants it's about two to four times smaller than theirs, which we haven't explained."}, "results": {"r²SCAN": {"mean_conductivity_at_300_K_without_free_carriers_W_per_m_K": {"pure": 159, "1e17 per cm³": 156, "1e18 per cm³": 144, "1e19 per cm³": 101, "1e20 per cm³": 40.7, "1e21 per cm³": 11.4}, "defects_per_cm3_that_lower_it_by": {"a tenth": 1.1e+18, "half": 2.2e+19}, "with_1e20_defects_per_cm3": {"fall_at_300_K_percent": 74, "added_thermal_resistivity_at_300_K_m_K_per_kW": 18, "conductivity_at_300_K_with_part_of_the_scattering_W_per_m_K": {"the change of mass alone": 151, "the change of the bonds alone": 40.9}, "other_conductivities_W_per_m_K": {"at 200 K": {"pure": 285, "with_defects": 52.0}, "at 400 K": {"pure": 110, "with_defects": 34.6}, "at 600 K": {"pure": 67.1, "with_defects": 26.8}, "with boundaries that limit free paths to 20 nm, at 300 K": {"pure": 17.9, "with_defects": 12.0}, "with boundaries that limit free paths to 100 nm, at 300 K": {"pure": 46.2, "with_defects": 19.8}, "with boundaries that limit free paths to 1000 nm, at 300 K": {"pure": 95.0, "with_defects": 25.6}}, "below_which_half_of_the_heat_is_carried_by_relaxation_times_at_300_K": {"frequency_THz": {"pure": 3.1}, "free_path_nm": {"pure": 370}}, "mean_scattering_rates_of_phonons_at_300_K_per_ns": {"1 THz": {"by_the_defects": 4.1, "by_their_mass_alone": 0.0027, "by_their_bonds_alone": 5.5, "in_the_pure_crystal": 0.95}, "1.5 THz": {"by_the_defects": 700, "by_their_mass_alone": 0.014, "by_their_bonds_alone": 460, "in_the_pure_crystal": 2.5}, "2 THz": {"by_the_defects": 43, "by_their_mass_alone": 0.049, "by_their_bonds_alone": 29, "in_the_pure_crystal": 5.5}, "3 THz": {"by_the_defects": 180, "by_their_mass_alone": 0.35, "by_their_bonds_alone": 220, "in_the_pure_crystal": 14}, "4 THz": {"by_the_defects": 150, "by_their_mass_alone": 2.2, "by_their_bonds_alone": 140, "in_the_pure_crystal": 41}, "6 THz": {"by_the_defects": 190, "by_their_mass_alone": 6.8, "by_their_bonds_alone": 170, "in_the_pure_crystal": 53}}}, "lowest_resonance": {"frequency_THz": 1.5}, "the_guest's_neighbours": [{"to": "1 Si", "distance_Å": 1.65, "stretching_constant_eV_per_Å2": 19.5}, {"to": "3 Si", "distance_Å": 2.9, "stretching_constant_eV_per_Å2": 0.3}], "Si's_neighbours_in_the_pure_crystal": [{"to": "4 Si", "distance_Å": 2.36, "stretching_constant_eV_per_Å2": 7.8}], "principal_stiffnesses_against_moving_that_atom_alone_eV_per_Å2": {"F": [1.3, 1.3, 21.3], "Si in the pure crystal": [13.8, 13.8, 13.8]}}, "HSE06": {"no_result": "Relaxed in HSE06 with one k-point, an atom moved 0.40 Å from its place in r²SCAN. But with the effect of 4 symmetric k-points added, as found in r²SCAN, the structure that it reached lies 0.010 eV above its unrelaxed start. So that move is probably false, and no values are given."}, "PBEsol": {"mean_conductivity_at_300_K_without_free_carriers_W_per_m_K": {"pure": 127, "1e17 per cm³": 125, "1e18 per cm³": 113, "1e19 per cm³": 78.3, "1e20 per cm³": 33.4, "1e21 per cm³": 9.57}, "defects_per_cm3_that_lower_it_by": {"a tenth": 8.6e+17, "half": 2e+19}, "with_1e20_defects_per_cm3": {"fall_at_300_K_percent": 74, "added_thermal_resistivity_at_300_K_m_K_per_kW": 22, "conductivity_at_300_K_with_part_of_the_scattering_W_per_m_K": {"the change of mass alone": 123, "the change of the bonds alone": 33.4}, "other_conductivities_W_per_m_K": {"at 200 K": {"pure": 231, "with_defects": 43.0}, "at 400 K": {"pure": 87.3, "with_defects": 27.9}, "at 600 K": {"pure": 52.9, "with_defects": 21.3}, "with boundaries that limit free paths to 20 nm, at 300 K": {"pure": 15.3, "with_defects": 10.4}, "with boundaries that limit free paths to 100 nm, at 300 K": {"pure": 36.2, "with_defects": 16.4}, "with boundaries that limit free paths to 1000 nm, at 300 K": {"pure": 73.1, "with_defects": 20.6}}, "below_which_half_of_the_heat_is_carried_by_relaxation_times_at_300_K": {"frequency_THz": {"pure": 2.6}, "free_path_nm": {"pure": 540}}, "mean_scattering_rates_of_phonons_at_300_K_per_ns": {"1 THz": {"by_the_defects": 7.1, "by_their_mass_alone": 0.0033, "by_their_bonds_alone": 9.9, "in_the_pure_crystal": 1.1}, "1.5 THz": {"by_the_defects": 690, "by_their_mass_alone": 0.018, "by_their_bonds_alone": 190, "in_the_pure_crystal": 2.8}, "2 THz": {"by_the_defects": 100, "by_their_mass_alone": 0.063, "by_their_bonds_alone": 110, "in_the_pure_crystal": 6.3}, "3 THz": {"by_the_defects": 160, "by_their_mass_alone": 0.69, "by_their_bonds_alone": 130, "in_the_pure_crystal": 21}, "4 THz": {"by_the_defects": 130, "by_their_mass_alone": 3.9, "by_their_bonds_alone": 130, "in_the_pure_crystal": 66}, "6 THz": {"by_the_defects": 160, "by_their_mass_alone": 8.4, "by_their_bonds_alone": 130, "in_the_pure_crystal": 84}}}, "lowest_resonance": {"frequency_THz": 1.5}, "the_guest's_neighbours": [{"to": "1 Si", "distance_Å": 1.68, "stretching_constant_eV_per_Å2": 16.2}, {"to": "3 Si", "distance_Å": 2.84, "stretching_constant_eV_per_Å2": 0.0}], "Si's_neighbours_in_the_pure_crystal": [{"to": "4 Si", "distance_Å": 2.35, "stretching_constant_eV_per_Å2": 7.7}], "principal_stiffnesses_against_moving_that_atom_alone_eV_per_Å2": {"F": [1.1, 1.1, 17.8], "Si in the pure crystal": [13.1, 13.1, 13.1]}}}, "agreement": "At 300 K, 1e20 of these defects per cm³ lower the mean conductivity by 74% in r²SCAN and 74% in PBEsol. So the methods roughly agree on the added resistivity, whose largest value is 1.21 times the smallest. Beside that of the Si that it replaces, the guest's mean stiffness is 42% lower in r²SCAN and 49% lower in PBEsol. In r²SCAN and PBEsol the change of the bonds alone scatters more than that of mass. The lowest resonance is at 1.5 THz in r²SCAN and 1.5 THz in PBEsol.", "structure": {"host": {"cell_in_Å": {"r²SCAN": {"a": 5.44}, "HSE06": {"a": 5.432}, "PBEsol": {"a": 5.436}}, "sites_in_r²SCAN": [["Si", "8a", 0.125, 0.125, 0.125]], "origin_choice": 2, "starting_structure": "a measured one from the Crystallography Open Database"}, "the_guest's_place_in_r²SCAN_as_fractions_of_the_cell": [0.222, 0.222, 0.028], "nearby_atoms_in_r²SCAN_in_Å_from_the_guest_with_x_along_a_and_y_in_the_plane_of_a_and_b": [["F", 0.0, 0.0, 0.0], ["Si", 0.95, 0.96, -0.95], ["Si", 0.83, -1.97, 1.97], ["Si", -1.97, 0.83, 1.97], ["Si", -1.97, -1.97, -0.83], ["Si", 2.24, 2.24, 0.51], ["Si", 2.24, -0.51, -2.24], ["Si", -0.51, 2.24, -2.24], ["Si", -0.51, 2.16, 3.22], ["Si", -0.51, -3.22, -2.16], ["Si", -3.22, -0.51, -2.16], ["Si", -3.22, 2.16, 0.51], ["Si", 2.16, -3.22, 0.51], ["Si", 2.16, -0.51, 3.22], ["Si", 3.55, -1.87, -0.84], ["Si", 3.55, 0.84, 1.87], ["Si", 0.84, 3.55, 1.87], ["Si", 0.84, -1.87, -3.55], ["Si", -1.87, 3.55, -0.84], ["Si", -1.87, 0.84, -3.55]]}, "notes": {"on all the methods": ["These values are for this defect alone, spread at random, with no clusters or precipitates. The higher concentrations may be far more than the crystal can dissolve.", "A charged defect comes with free carriers or with other defects that balance its charge, and their own scattering is left out, as is any heat that carriers conduct. For a shallow dopant, the free carriers can scatter more than the dopant does.", "In r²SCAN the guest has moved 0.9 Å off the site of the Si that it replaces, so it isn't a plain substitution.", "Spin–orbit coupling is left out.", "In r²SCAN, the added resistivity at 1e20 per cm³ changes by 3% without the finest mesh of wavevectors, by relaxation times, and by 4.3% if the second neighbours' own force constants come from the strain alone.", "In the small supercell, one k-point leaves a force of up to 0.12 eV/Å in r²SCAN on the structure that was relaxed with several. So the defect feels its periodic images strongly there, and the other methods' differences from r²SCAN are less sure.", "The pure crystal's own force constants and scattering rates were calculated once beforehand, in 83 core-hours, which the runs below leave out.", "VASP prints its BRMIX warning once in a charged cell's first, rough run, since that starts from neutral atoms' density. That one is harmless."], "on r²SCAN": ["The guest is held so loosely that it would move by 0.27 Å (root mean square) along its softest direction at 300 K, against 0.07 Å in the pure crystal. Harmonic force constants describe that poorly, so these values are rough.", "Left free, it lost some of the symmetry of r²SCAN's structure in the small supercell, but gained only 1 meV by that. The single k-point lacks that symmetry too and is the likely cause, so it was relaxed again with the symmetry held, and that is the structure used."], "on PBEsol": ["The guest is held so loosely that it would move by 0.27 Å (root mean square) along its softest direction at 300 K, against 0.08 Å in the pure crystal. Harmonic force constants describe that poorly, so these values are rough.", "Left free, it lost some of the symmetry of r²SCAN's structure in the small supercell, but gained only 1 meV by that. The single k-point lacks that symmetry too and is the likely cause, so it was relaxed again with the symmetry held, and that is the structure used."]}, "run_times": ["r²SCAN relaxation in VASP, 5 runs (64 to 216 atoms): 89 to 901 s each on 32 vCPUs (AMD EPYC, Intel Xeon).", "r²SCAN relaxation in VASP, 2 runs (64 atoms): 53 to 54 s each on 16 vCPUs (Intel Xeon).", "r²SCAN force constants in VASP (64 atoms): 997 s on 16 vCPUs (AMD EPYC).", "the change in the force constants, and the supercell's stability, 6 runs: 1 to 3 s each on 4 vCPUs (AMD EPYC, Intel Xeon).", "r²SCAN force constants in VASP, 3 runs (216 atoms): 791 to 2,668 s each on 32 vCPUs (AMD EPYC, Intel Xeon).", "the change in the force constants, matched between the supercells, 3 runs: 1 to 2 s each on 4 vCPUs (AMD EPYC, Intel Xeon).", "the T-matrix, and the Boltzmann equation in phono3py, 3 runs: 363 to 400 s each on 16 vCPUs (AMD EPYC, Intel Xeon).", "the scattering's phase shifts, for any resonances, 3 runs: 70 to 96 s each on 16 vCPUs (AMD EPYC, Intel Xeon).", "HSE06 relaxation in VASP, 4 runs (64 atoms): 161 to 1,208 s each on 16 vCPUs (AMD EPYC, Intel Xeon).", "HSE06 force constants in VASP, 4 runs (64 atoms): 843 to 1,395 s each on 16 vCPUs (AMD EPYC, Intel Xeon).", "PBEsol relaxation in VASP, 2 runs (64 atoms): 62 to 177 s each on 16 vCPUs (AMD EPYC, Intel Xeon).", "PBEsol force constants in VASP (64 atoms): 191 s on 16 vCPUs (AMD EPYC)."]}